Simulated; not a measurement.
{"formula": "Sc2Zr3C4", "space_group": "C2/m", "property": "phonon-limited electrical resistivity", "method": {"name": "An attempt at harmonic phonons and their coupling to each spin's electrons by linear response in PBEsol, without spin–orbit coupling", "program": "dft", "known_error": "It leaves out magnons and disorder of the spins, and in our tests it gave 0.24 to 0.79 times the measured resistivities of seven magnets that are ordered at 300 K, and Fe's current a polarisation of 21%, against 77% measured in a film (arXiv:2412.20531)."}, "notes": ["It's in PBEsol since we don't run r²SCAN's linear response on magnets."], "caution": "The crystal's structure or ground state is in some doubt; see the notes after the results.", "values": {"resistivity_300K_microohm_cm": null}, "structure": {"cell": {"a": 11.087, "b": 3.333, "c": 8.25, "beta": 120.56}, "sites": [["Sc", "4i", 0.3881, 0, 0.6112], ["Zr", "2a", 0, 0, 0], ["Zr", "4i", 0.2039, 0, 0.8094], ["C", "4i", 0.2059, 0, 0.301], ["C", "4i", 0.3988, 0, 0.0995]], "relaxed_in": "r²SCAN", "starting_structure": "a calculated one from the Alexandria database"}, "ground_state": {"method": "r²SCAN", "program": "dft", "energy_above_hull_meV_per_atom": 16, "magnetic_order": "ferromagnetic", "kind_of_order_is_decided_in_this_method": false}, "notes_on_the_results": {"notes": ["No value is given. PBEsol loses its moments, so the response would be of another state than the ground state's. Either state may be the real one.", "The remaining notes are on the crystal's structure and ground state.", "The magnetic order is undecided, since no order with opposed spins was tried. DFT often gives a metal weak moments that the real one lacks, so this one's may not be real."]}, "run_times": {"this_property": ["PBEsol single point (9 atoms, 81 k-points, spin-polarised): 5 s on 4 vCPUs (AMD EPYC 9R45).", "PBEsol relaxation (9 atoms, 300 k-points, spin-polarised, 5 steps): 24 s on 16 vCPUs (Intel Xeon).", "PBEsol single point (9 atoms, 735 k-points): 34 s on 4 vCPUs (Intel Xeon).", "PBEsol single point (9 atoms, 735 k-points, spin-polarised): 17 s on 16 vCPUs (Intel Xeon).", "Together these used 14 vCPU-minutes."]}}